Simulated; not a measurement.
{"formula": "Ni3PdPt", "space_group": "C2/m", "property": "electric field gradients and quadrupole couplings", "method": {"name": "r²SCAN", "program": "our DFT code", "known_error": "These runs use our DFT code's usual PAW data, as the ground state did."}, "notes": ["The gradients are for atoms at rest. Vzz is the tensor's principal value of largest size. A coupling is the size of eQVzz/h, for the isotope's tabulated quadrupole moment Q (Stone, IAEA, INDC(NDS)-0833, 2021). A site's number counts its element's sites in the structure's order.", "Spin–orbit coupling is left out, which can move the gradients at and beside Pt. In our tests it moved some heavy elements' by next to nothing, and Bi's in Bi₂Se₃ by over half.", "We haven't compared a gradient at Pt with measurement, so the known error doesn't cover it.", "The gradients are those of the magnetic state, whose order, uneven filling of the orbitals or slight distortion can give a site a gradient or an asymmetry that the structure's symmetry forbids. Where it makes a site's atoms differ, the largest is given. An NQR line leaves out the hyperfine field of that order, which would split it.", "The remaining notes are on the crystal's structure and ground state.", "r²SCAN can give a metal moments that are too large, or that the real one lacks, and can choose the wrong order."], "caution": "Some of these results are doubtful; see the notes after them.", "structure": {"cell": {"a": 8.458, "b": 2.654, "c": 11.407, "beta": 93.91}, "sites": [["Ni", "4i", 0.0968, 0, 0.1349], ["Ni", "4i", 0.1478, 0, 0.5438], ["Ni", "4i", 0.3676, 0, 0.0414], ["Pd", "4i", 0.4303, 0, 0.6471], ["Pt", "4i", 0.1714, 0, 0.7721]], "relaxed_in": "r²SCAN", "starting_structure": "a calculated one from the Alexandria database"}, "values": {"sites": {"Ni1": {"Vzz_1e21_V_per_m2": 0.82, "asymmetry": 1.0, "isotope": "61Ni", "quadrupole_coupling_size_MHz": 3.21, "highest_NQR_line_MHz": 1.85}, "Ni2": {"Vzz_1e21_V_per_m2": 0.73, "asymmetry": 0.79, "isotope": "61Ni", "quadrupole_coupling_size_MHz": 2.87, "highest_NQR_line_MHz": 1.58}, "Ni3": {"Vzz_1e21_V_per_m2": -0.62, "asymmetry": 0.45, "isotope": "61Ni", "quadrupole_coupling_size_MHz": 2.45, "highest_NQR_line_MHz": 1.26}, "Pd": {"Vzz_1e21_V_per_m2": 1.11, "asymmetry": 0.87, "isotope": "105Pd", "quadrupole_coupling_size_MHz": 17.7, "highest_NQR_line_MHz": 4.77}, "Pt": {"Vzz_1e21_V_per_m2": -2.72, "asymmetry": 0.68, "Vzz_axis": "along b (towards a neighbouring Pt)"}}}, "ground_state": {"method": "r²SCAN", "program": "our DFT code", "energy_above_hull_meV_per_atom": 89, "magnetic_order": "ferromagnetic"}, "notes_on_the_results": {"notes": ["By Löwdin's projections in our DFT code, Pt's d orbitals hold 9.04 electrons, and dxy + dx²−y² − (dxz + dyz)/2 − dz² is +0.06, with z along the axis of Vzz. These counts move charge from anions to cations, so they compare only between sites with like neighbours, and to about 0.03 electron. A positive imbalance makes Vzz more positive, but uneven p orbitals, which aren't counted, often outweigh it.", "The gradient at Pd and Pt is what is left of large parts that cancel. In our repeats of gradients over 0.3 × 10²¹ V/m² that passed our other checks, our DFT code's and VASP's sizes differed by over a quarter at 3 of 36 sites of Pd.", "The gradient at Ni1, Ni2 and Ni3 is less sure than the known error says. In our repeats of gradients over 0.3 × 10²¹ V/m² that passed our other checks, our DFT code's and VASP's sizes differed by over a quarter at 17 of 48 sites of Ni, against 4% of the sites of most other elements.", "At Ni1, Ni2, Ni3 and Pd, a coarser mesh of k-points may change the gradient by up to a quarter, or by 0.04 × 10²¹ V/m² where it is small.", "Where the asymmetry is near 1, Vzz's sign and axis say little."]}, "run_times": {"this_property": ["Our DFT code, r²SCAN single point with electric field gradients (10 atoms, 3,456 k-points, spin-polarised): 4.3 min on 16 vCPUs (Intel Xeon).", "Our DFT code, r²SCAN single point with electric field gradients on a coarser k-mesh as a check (10 atoms, 1,536 k-points, spin-polarised): 2.9 min on 16 vCPUs (Intel Xeon).", "Our DFT code, r²SCAN single point (10 atoms, 900 k-points, spin-polarised): 4.5 min on 16 vCPUs (Intel Xeon).", "Together these used 3.1 vCPU-hours."]}}